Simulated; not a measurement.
{"formula": "TlIn2Ga3I6", "space_group": "C2/m", "property": "orbital make-up of the electronic states", "method": {"name": "r²SCAN+rVV10, with Löwdin's projections of the states", "program": "our DFT code", "known_error": "In our tests on 61 crystals, our DFT code and VASP agreed within 0.05 eV on a centre and 1 point on a share nine times in ten, but another choice of orbitals often changes a share by 10 to 60% of itself, and typically moves a centre by 0.1 eV, or by 0.3 for an early metal's d and 0.7 for a metal's p."}, "notes": ["Our DFT code projects the states on free atoms' orbitals, made orthogonal by Löwdin's method, and our own script averages over energy, so counts and shares are approximate.", "A shell's centre is the mean energy of the middle 80% of its filled states, over all its element's atoms, and its marks are the means around their 10% and 90% points. Its count includes its share of the bonds, so a formally empty shell has one too.", "Energies are from the valence-band top, and states are counted down to −17 eV. A shell may have gaps between its marks, so its centre is a mean and needn't be a level. Weight in a distant band can pull a mark far out, and the centre too.", "The shares of the highest filled and the lowest empty state are means over any states that are degenerate with them. Those within 0.3 eV can differ, since a flatter band nearby can outweigh that state.", "The rest of the states lies in shells that aren't named, such as most elements' outer s, or in no orbital, as between the atoms.", "These states are calculated without spin–orbit coupling, which would split I 5p, In 5p and Tl 6p.", "The remaining notes are on the crystal's structure and ground state.", "Without spin–orbit coupling, the gap in r²SCAN+rVV10 of a halide of Tl or Pb is typically about 10% too narrow."], "structure": {"cell": {"a": 20.743, "b": 4.707, "c": 9.534, "beta": 104.41}, "sites": [["Tl", "2a", 0, 0, 0], ["In", "4i", 0.3331, 0, 0.6674], ["Ga", "2c", 0, 0, 0.5], ["Ga", "4i", 0.3339, 0, 0.1677], ["I", "4i", 0.1629, 0, 0.5924], ["I", "4i", 0.1714, 0, 0.0738], ["I", "4i", 0.4964, 0, 0.2622]], "relaxed_in": "r²SCAN+rVV10", "starting_structure": "a calculated one from the Alexandria database"}, "values": {"filled_shells": {"Tl 6s": {"electrons_per_atom": 2.0, "centre_eV": -5.09, "lower_mark_eV": -6.2, "upper_mark_eV": -1.6}, "Tl 6p": {"electrons_per_atom": 1.0, "centre_eV": null, "lower_mark_eV": null, "upper_mark_eV": -1.5}, "In 5s": {"electrons_per_atom": 1.9, "centre_eV": -3.35, "lower_mark_eV": -5.3, "upper_mark_eV": -0.7}, "In 5p": {"electrons_per_atom": 1.0, "centre_eV": null, "lower_mark_eV": null, "upper_mark_eV": -1.5}, "Ga 4s": {"electrons_per_atom": 2.0, "centre_eV": -4.13, "lower_mark_eV": -5.9, "upper_mark_eV": -0.9}, "Ga 4p": {"electrons_per_atom": 1.1, "centre_eV": null, "lower_mark_eV": null, "upper_mark_eV": -1.7}, "I 5p": {"electrons_per_atom": 5.1, "centre_eV": -2.81, "lower_mark_eV": -5.0, "upper_mark_eV": -1.2}}, "shares_within_0.3_eV_of_the_valence_band_top_percent": {"I 5p": 50, "In 5s": 23, "Ga 4s": 19, "Ga 4p": 3, "In 5p": 2, "Tl 6s": 1, "Tl 6p": 1, "the rest": 2}, "shares_within_0.3_eV_of_the_conduction_band_bottom_percent": {"Ga 4p": 35, "In 5p": 31, "Tl 6p": 14, "I 5p": 3, "the rest": 17}, "shares_of_the_highest_filled_state_percent": {"I 5p": 53, "In 5s": 23, "Ga 4s": 21, "Tl 6s": 2, "the rest": 1}, "shares_of_the_lowest_empty_state_percent": {"Ga 4p": 35, "In 5p": 32, "Tl 6p": 15, "the rest": 18}}, "ground_state": {"method": "r²SCAN+rVV10", "program": "our DFT code", "energy_above_hull_meV_per_atom": 109, "magnetic_order": "none"}, "notes_on_the_results": {"notes": ["Part of Tl 6p lies far down, among the s bands, which pull its lower mark down to −13.0 eV, and can pull its centre too, which comes out at −4.41 eV, so neither is given as a value.", "Part of In 5p lies far down, among the s bands, which pull its lower mark down to −13.0 eV, and can pull its centre too, which comes out at −4.27 eV, so neither is given as a value.", "Part of Ga 4p lies far down, among the s bands, which pull its lower mark down to −13.0 eV, and can pull its centre too, which comes out at −4.32 eV, so neither is given as a value."]}, "run_times": {"this_property": ["Our DFT code, r²SCAN+rVV10 single point with density of states (12 atoms, 108 k-points, 864-point k-mesh for the density of states): 1.9 min on 16 vCPUs (Intel Xeon)."]}}